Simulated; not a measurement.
{"title": "A matched pair for the selective deposition of Ru: Ru(tmm)(CO)₃, with BuPO₃H₂ as the inhibitor, on oxidised Mo and on SiO₂", "precursor": "Ru(tmm)(CO)₃ [tricarbonyl(trimethylenemethane)ruthenium]", "inhibitor": "BuPO₃H₂ [butylphosphonic acid]", "co-reactant": "H₂ [hydrogen]", "series": ["Selective deposition: Ru(tmm)(CO)₃ [tricarbonyl(trimethylenemethane)ruthenium], after BuPO₃H₂ [butylphosphonic acid], on two surfaces. The first is each member in turn, and the second is amorphous SiO₂ with 4.1 OH per nm²", "Selective deposition: Ru(tmm)(CO)₃ [tricarbonyl(trimethylenemethane)ruthenium], after each inhibitor, on two surfaces. The first is amorphous MoO₃ with 4.1 OH per nm² (a model of molybdenum's native oxide), and the second is amorphous SiO₂ with 4.1 OH per nm²"], "method": "Plane-wave PAW DFT, on periodic slabs. Learned potentials quenched any glass and proposed the poses and paths, and r²SCAN+rVV10 refined the lowest, so it gives the structures, bond lengths and charges. The other functionals' energies are single points on those structures, with hybrids only where the slab has a gap. A lower pose or path may exist, and only a few sorts of first reaction were searched. On a layer those were up to three sorts at what is left of the surface, and one attack on the inhibitor.", "known_errors": "Such calculations failed our test of whether they predict a measured selectivity. A kinetic rule, which we fixed beforehand, turned their energies into a call of growth on one surface, on the other, or with no selectivity. It was right for 22 of 50 published cases (44%), where always saying “no selectivity” is right for 25. Of the 25 selective cases it got 6 and had 3 backwards, and it called 9 of the other 25 selective. Where all the functionals agreed it was right for 19 of 38. On 24 further cases it got 11, as does that same guess. This tests the slabs, the energies and that rule together, and says nothing of any one energy's accuracy. The simpler comparisons of rates that are given here weren't tested themselves, and neither they nor the methods' agreement should be read as a forecast of whether or where a film grows. Each surface is one small, ideal patch, which is taken to stay as it is. A rate is that of the most reactive site that was found, however scarce, so a face with few such sites can seem as reactive as one with many. Steps, grain boundaries, dirt, later reactions, the precursor's decomposition in the gas and the growth of nuclei are left out, so a ratio of first steps' rates isn't a film's selectivity. This method's transition states missed our check against measurements: r²SCAN+rVV10 put 18 of 19, mostly of small molecules on silicon and metals, lower against the gas than experiments do, and was off by 0.38 eV on average (76% of their mean size, or 3.7 decades in a rate at 250 °C), and rev-vdW-DF2 by 0.30 eV (59%). A second check judged r²SCAN+rVV10's mean errors by pass marks that we fixed beforehand. Its measurements are mostly of small molecules, and its desorptions mostly of weakly bound ones, near 200 K. The 55 free-energy barriers to desorption from metals were 22% off, mostly too high, which passes, but is no better than guessing one value for all (rev-vdW-DF2 was 30% off, mostly too low, and misses). Without Au and Ag r²SCAN+rVV10's error is 32%, which would miss. The 31 on bare oxides and graphite were 18% off, which passes (rev-vdW-DF2 was 29% off, and misses). The 20 prefactors of desorption were 1.5 decades off, mostly too high, which only just passes, but is no better than guessing one value for all. The 16 free-energy barriers to a first reaction on metals were 26% off, mostly too low, which misses (rev-vdW-DF2 was 26% off, mostly too low, and misses). The 14 free-energy barriers to a layer's decomposition on metals were 51% off, mostly too high, which misses, and is no better than guessing one value for all (rev-vdW-DF2 was 50% off, and misses). The worst was four times too high, in a perfect layer that left its fragments no free site, and 3 more layers gave no value. The 10 chances that a precursor reacts at a collision were 4.2 decades off, too high in 8, which misses, and is no better than guessing one value for all (rev-vdW-DF2 was 4.0 decades off, too high in 8, and misses). About half of those references are our estimates from the dose that saturates a face, whereas the calculation is for its best site. The 12 chances that H₂ or CH₄ reacts at a collision with a metal were 1.6 decades off, too high in 12, which passes (rev-vdW-DF2 was 1.0 decades off, too high in 10, and passes). The 43 full layers' densities were 27% off, which misses. On metals the outcome was right for 42 of 43 molecules that react on heating, and 18 of 27 that leave whole, which misses. Another 5 of its slowest cases hadn't ended. No rate was checked for a precursor of Mo, Ru or Hf, on a native oxide, or for any precursor on a layer. The SiO₂ slab isn't in its lowest form. The values here count from the slab as it was prepared, unless they say otherwise.", "definitions": "Energies are electronic ones, in eV, with no zero-point term. A binding energy, a top and a reaction energy count from the surface and the molecule apart, and are negative where they lie lower. A reaction's top is its highest saddle, or what stands in for one, and its products may lie higher still. Its barrier is that top above the whole molecule's bound state, as it's given. No barrier was searched between that state and the gas or a path's start, so the desorption barrier is taken as the binding's size. A reaction's values are those of the site where its path was followed, and its product may lie lower at another. A table of the fastest reaction's rates takes each method's own fastest at each temperature. But on a layer each reaction's way in from the gas was followed too, and gives the top where it's the harder step. A layer's loss counts from the intact layer, with any co-reactant apart. It's that of one of the better-held molecules, so a weaker one may go sooner, and the last ones later. A method that has no value for it is given r²SCAN+rVV10's in the fates. Those and the uptakes are a freshly dosed layer's, before any co-reactant. A star marks what is bound to the surface, and ·H a molecule or ligand that has taken up a hydrogen.", "rates": {"about": "Rates are by transition-state theory, from each named method's energies on r²SCAN+rVV10's structures, with a value for each temperature. The spread is the range of the methods' logarithms. rev-vdW-DF2 and optB88-vdW are close kin, so their agreement shows little. Gases are ideal, with their translation, rigid rotation, symmetry number and spin. Calculated vibrations are r²SCAN+rVV10's harmonic ones, of the whole molecule and of the surface's light atoms that it engages. A small imaginary one counts as real, and any under 50 cm⁻¹ is raised to that. Estimated vibrations come from a rule of ours, which turns a gas's rigid motions into soft vibrations and is fitted to calculated ones, so their prefactors are only typical ones. On 919 calculated states, most of them outside that fit, it misses the free energy's thermal part by 12% on average (about 13-fold in a rate at 280 °C), and by far more with bulky ligands, so it's shifted to match a like calculated state where there is one. For a bulky precursor that is bonded or reacting on an insulator's layer, that shift instead comes from fits of ours to how tightly its structure is held, made on about 4,000 calculated states. With each face left out in turn, they miss those states' thermal part by 5% on average (about threefold in a rate at 250 °C). They're less sure in the most crowded states, and at a top that is no saddle. Every site is taken to cover 0.2 nm², to match the calculated one, to ignore its neighbours and to trap each molecule that strikes it while it's empty. Desorption follows from that by detailed balance. “At once” marks a constant over kT/h, about 10¹³ s⁻¹, where this theory fails and no spread is given. A reaction's rate is how fast an unreacted site is converted for good, if that were its only reaction. A product can fall back until its by-product leaves, or until a further step uses it up, which is assumed to take a second. Only the time that a site spends unreacted is counted, so a rate can exceed that step's. A layer's group that leaves as a molecule counts as lost only once it's in the gas. The rate includes the wait for a molecule, so it can't exceed the collisions, and methods that all reach that limit may still differ on the barrier. Tunnelling, other conformers and a weakly bound molecule's free gliding are left out, so the spread isn't the whole error. These are single steps on an ideal face, and not rates of growth.", "celsius": [150, 250, 350], "pressures_Pa": {"precursor": 10, "inhibitor": 100, "co-reactant": 100}}, "surfaces": {"oxidised Mo": {"is": "amorphous MoO₃ with 4.1 OH per nm² (a model of molybdenum's native oxide)", "note": "This is one patch of 1.5 nm² of one glass, whose sites differ from each other and from other patches'. It has a hollow about 5 Å deep. All of its Mo is Mo(VI), where a real native oxide has lower oxides and the metal beneath it, which can take or give electrons.", "slab's_band_edges_from_the_vacuum_eV": {"r²SCAN+rVV10": {"highest_filled": -8.36, "lowest_empty": -6.07}, "HSE06-D3(BJ)": {"highest_filled": -9.15, "lowest_empty": -5.84}}}, "SiO₂": {"is": "amorphous SiO₂ with 4.1 OH per nm²", "note": "This is one patch of 1.5 nm² of one glass, whose sites differ from each other and from other patches'. It has strained small rings, and hollows about 5 Å deep.", "its_form_here": "These are the values of another form of the surface, 0.02 eV below the prepared one in r²SCAN+rVV10, to which it relaxed once a molecule was taken off.", "slab's_band_edges_from_the_vacuum_eV": {"r²SCAN+rVV10": {"highest_filled": -7.92, "lowest_empty": -1.73}, "HSE06-D3(BJ)": {"highest_filled": -8.86, "lowest_empty": -1.55}}}}, "precursor_on_the_clean_surfaces": {"oxidised Mo": {"cell": "1.46 nm², 105 atoms before the gas, 1×1 k-points and 540 eV", "doubts": ["Some of these results are doubtful; see the notes after them."], "whole_molecule": {"held_by": "1 hydrogen bond between its O and the face's H", "shortest_distances_Å": {"its O to the face's H": 2.04}, "bader_charge_of_the_bound_molecule_e": 0.03, "binding_energy_eV": {"r²SCAN+rVV10": -0.77, "rev-vdW-DF2": -0.65, "optB88-vdW": -0.91, "HSE06-D3(BJ)": -0.72, "spread": "0.26 eV (34%)"}, "vibrations": "calculated", "desorption": {"log10_prefactor_per_second_at_250_C": 17.3, "log10_rate_constant_per_second": {"r²SCAN+rVV10": [9.4, 10.9, 11.9], "rev-vdW-DF2": [10.8, 12.0, 12.9], "optB88-vdW": [7.7, 9.6, 10.8], "HSE06-D3(BJ)": [10.0, 11.4, 12.4], "spread": [2.4, 2.1]}}}, "fastest_reaction_by_r²SCAN+rVV10_at_250_C": {"equation": "O–H* + Ru(tmm)(CO)₃ → O–Ru(CO)₃(tmm·H)*", "doubts": ["Some of these results are doubtful; see the notes after them."], "sort": "addition of the face's O–H to its tmm ligand and its Ru", "lengths_at_its_top_Å": {"O–H, parting": 1.34, "H–C, forming": 1.38, "Ru–O, forming": 3.14}, "bader_charge_of_the_gas's_atoms_at_its_end_e": 0.81, "reaction_energy_eV": {"r²SCAN+rVV10": -1.53, "rev-vdW-DF2": -1.27, "optB88-vdW": -1.55, "HSE06-D3(BJ)": -1.53, "ωB97M-V": -1.63, "spread": "0.36 eV (24%)"}, "vibrations": "calculated", "log10_prefactor_per_second_at_250_C": 12.9, "notes_on_the_results": {"doubts": ["Its reaction energy is that of a lower form of the product, to which no way was calculated."]}}, "other_reactions": [{"equation": "Ru(tmm)(CO)₃ → C₇H₅O₃Ru* + H*, by C–H scission", "r²SCAN+rVV10": {"reaction_energy_eV": -1.22}, "notes_on_the_results": {"doubts": ["No path was found."]}}, {"equation": "Ru(tmm)(CO)₃ → Ru(tmm)(CO)₂* + CO", "doubts": ["Its top is the highest structure on the lowest way through all that DFT's search calculated, and may be no true saddle."], "r²SCAN+rVV10": {"reaction_energy_with_the_by_product_in_the_gas_eV": 0.41}}], "notes_on_the_results": {"doubts": ["D3's coefficients for Mo switch near these structures, by a step of about 0.18 eV for each such atom, so HSE06-D3(BJ)'s values are less sure."]}}, "SiO₂": {"cell": "1.45 nm², 101 atoms before the gas, 1×1 k-points and 540 eV", "whole_molecule": {"held_by": "1 hydrogen bond between its O and the face's H", "shortest_distances_Å": {"its O to the face's H": 2.04}, "bader_charge_of_the_bound_molecule_e": 0.04, "binding_energy_eV": {"r²SCAN+rVV10": -0.86, "rev-vdW-DF2": -0.73, "optB88-vdW": -1.06, "HSE06-D3(BJ)": -0.93, "ωB97M-V": -0.89, "spread": "0.33 eV (38%)"}, "vibrations": "calculated", "desorption": {"log10_prefactor_per_second_at_250_C": 17.6, "log10_rate_constant_per_second": {"r²SCAN+rVV10": [8.8, 10.5, 11.6], "rev-vdW-DF2": [10.3, 11.7, 12.7], "optB88-vdW": [6.3, 8.5, 9.9], "HSE06-D3(BJ)": [7.9, 9.8, 11.0], "ωB97M-V": [8.4, 10.2, 11.4], "spread": [4.0, 3.2, 2.8]}}}, "fastest_reaction_by_r²SCAN+rVV10_at_250_C": {"equation": "O–H* + Ru(tmm)(CO)₃ → O–Ru(CO)₃(tmm·H)*", "doubts": ["Some of these results are doubtful; see the notes after them."], "sort": "addition of the face's O–H to its tmm ligand and its Ru", "lengths_at_its_top_Å": {"O–H, parting": 1.51, "H–C, forming": 1.3, "Ru–O, forming": 3.41}, "bader_charge_of_the_gas's_atoms_at_its_end_e": 0.73, "reaction_energy_eV": {"r²SCAN+rVV10": -1.23, "rev-vdW-DF2": -1.05, "optB88-vdW": -1.39, "HSE06-D3(BJ)": -1.19, "ωB97M-V": -1.33, "spread": "0.34 eV (28%)"}, "vibrations": "calculated", "log10_prefactor_per_second_at_250_C": 12.0, "notes_on_the_results": {"doubts": ["By r²SCAN+rVV10 at 250 °C its product mostly falls back, so its rate rests on the assumed further step, and would be higher if that is quicker.", "Its reaction energy is that of a lower form of the product, to which no way was calculated."]}}, "other_reactions": [{"equation": "Ru(tmm)(CO)₃ → Ru(tmm)(CO)₂* + CO", "doubts": ["Some of these results are doubtful; see the notes after them."], "r²SCAN+rVV10": {"reaction_energy_with_the_by_product_in_the_gas_eV": 0.93}, "notes_on_the_results": {"doubts": ["Its saddle is very loose, or another motion's."]}}]}}, "inhibitor_on_the_clean_surfaces": {"oxidised Mo": {"cell": "1.46 nm², 105 atoms before the gas, 1×1 k-points and 540 eV", "doubts": ["Some of these results are doubtful; see the notes after them."], "whole_molecule": {"held_by": "2 hydrogen bonds between its O and the face's H and 2 hydrogen bonds between its H and the face's O", "shortest_distances_Å": {"its O to the face's H": 1.52, "its H to the face's O": 1.87}, "bader_charge_of_the_bound_molecule_e": 0.09, "binding_energy_eV": {"r²SCAN+rVV10": -1.81, "rev-vdW-DF2": -1.67, "optB88-vdW": -1.88, "HSE06-D3(BJ)": -1.7, "ωB97M-V": -1.63, "spread": "0.25 eV (14%)"}, "vibrations": "calculated", "desorption": {"log10_prefactor_per_second_at_250_C": 20.1, "log10_rate_constant_per_second": {"r²SCAN+rVV10": [-0.6, 3.4, 6.0], "rev-vdW-DF2": [1.1, 4.8, 7.2], "optB88-vdW": [-1.4, 2.7, 5.5], "HSE06-D3(BJ)": [0.7, 4.4, 6.9], "ωB97M-V": [5.2, 7.6]}}}, "fastest_reaction_by_r²SCAN+rVV10_at_250_C": {"equation": "OH* + BuPO₃H₂ → O₂P(OH)Bu* + H₂O", "doubts": ["Some of these results are doubtful; see the notes after them."], "sort": "condensation of its O–H with the face's O–H group", "reaction_energy_with_the_by_product_in_the_gas_eV": {"r²SCAN+rVV10": -0.24, "rev-vdW-DF2": -0.18, "optB88-vdW": -0.41, "HSE06-D3(BJ)": -0.38, "ωB97M-V": -0.3, "spread": "0.23 eV (96%)"}, "the_same_with_the_product_settled_to_a_lower_form_which_the_rates_do_not_use_eV": {"r²SCAN+rVV10": -0.47, "rev-vdW-DF2": -0.37, "optB88-vdW": -0.59, "HSE06-D3(BJ)": -0.57, "ωB97M-V": -0.56, "spread": "0.22 eV (47%)"}, "desorption_barrier_of_the_by_product_eV": {"r²SCAN+rVV10": 1.22, "rev-vdW-DF2": 1.07, "optB88-vdW": 1.11, "HSE06-D3(BJ)": 1.03, "ωB97M-V": 1.14, "spread": "0.19 eV (16%)"}, "vibrations": "calculated", "notes_on_the_results": {"doubts": ["No barrier was found on the path to its product.", "Its path starts from a shallow minimum 0.39 eV above the bound molecule in r²SCAN+rVV10, so a molecule that has settled needs at least that much.", "Its rate has the by-product leave before the product takes its settled form, which has more bonds to the face. If the two go together, the reaction may last more readily than its rate says, by up to 2.0 decades in r²SCAN+rVV10 at 250 °C."]}}, "other_reactions": [{"equation": "BuPO₃H₂ → O₂P(OH)Bu* + H*, by O–H scission", "doubts": ["Some of these results are doubtful; see the notes after them."], "r²SCAN+rVV10": {"reaction_energy_eV": -1.46}, "notes_on_the_results": {"doubts": ["No barrier was found.", "At 250 °C its product mostly falls back.", "Its path starts from a shallow minimum 0.38 eV above the bound molecule in r²SCAN+rVV10, so a molecule that has settled needs at least that much."]}}], "notes_on_the_results": {"doubts": ["D3's coefficients for Mo switch near these structures, by a step of about 0.17 eV for each such atom, so HSE06-D3(BJ)'s values are less sure."]}}, "SiO₂": {"cell": "1.45 nm², 101 atoms before the gas, 1×1 k-points and 540 eV", "whole_molecule": {"held_by": "2 hydrogen bonds between its O and the face's H and 2 hydrogen bonds between its H and the face's O", "shortest_distances_Å": {"its O to the face's H": 1.61, "its H to the face's O": 1.77}, "bader_charge_of_the_bound_molecule_e": 0.02, "binding_energy_eV": {"r²SCAN+rVV10": -1.62, "rev-vdW-DF2": -1.52, "optB88-vdW": -1.73, "HSE06-D3(BJ)": -1.7, "ωB97M-V": -1.57, "spread": "0.21 eV (13%)"}, "vibrations": "calculated", "desorption": {"log10_prefactor_per_second_at_250_C": 20.7, "log10_rate_constant_per_second": {"r²SCAN+rVV10": [2.3, 5.8, 8.2], "rev-vdW-DF2": [3.5, 6.8, 9.0], "optB88-vdW": [1.0, 4.8, 7.3], "HSE06-D3(BJ)": [1.3, 5.0, 7.5], "ωB97M-V": [2.9, 6.3, 8.6], "spread": [2.5, 2.0, 1.7]}}}, "fastest_reaction_by_r²SCAN+rVV10_at_250_C": {"equation": "OH* + BuPO₃H₂ → O₂P(OH)Bu* + H₂O", "sort": "condensation of its O–H with the face's O–H group", "lengths_at_its_top_Å": {"O–H, parting": 1.57, "Si–O, parting": 2.0, "H–O, forming": 1.0, "Si–O, forming": 1.71}, "reaction_energy_with_the_by_product_in_the_gas_eV": {"r²SCAN+rVV10": -0.85, "rev-vdW-DF2": -0.8, "optB88-vdW": -0.96, "HSE06-D3(BJ)": -0.97, "ωB97M-V": -0.88, "spread": "0.17 eV (20%)"}, "the_same_with_the_product_settled_to_a_lower_form_which_the_rates_do_not_use_eV": {"r²SCAN+rVV10": -1.06, "rev-vdW-DF2": -1.01, "optB88-vdW": -1.19, "HSE06-D3(BJ)": -1.18, "ωB97M-V": -1.04, "spread": "0.18 eV (17%)"}, "desorption_barrier_of_the_by_product_eV": {"r²SCAN+rVV10": 0.46, "rev-vdW-DF2": 0.36, "optB88-vdW": 0.41, "HSE06-D3(BJ)": 0.38, "ωB97M-V": 0.41, "spread": "0.10 eV (22%)"}, "vibrations": "calculated", "log10_prefactor_per_second_at_250_C": 12.1}, "other_reactions": [{"equation": "BuPO₃H₂ → O₂P(OH)Bu* + H*, by O–H scission, opening one of the face's Si–O bonds", "doubts": ["Some of these results are doubtful; see the notes after them."], "r²SCAN+rVV10": {"reaction_energy_eV": -1.45}, "notes_on_the_results": {"doubts": ["At 250 °C its product mostly falls back.", "Its top has no imaginary vibration among the atoms that were moved, so it's very flat, or needs more of the face to move.", "Its reaction energy is that of a lower form of the product, to which no way was calculated."]}}]}}, "inhibitor_layers": {"oxidised Mo": {"form": "a layer of PC₄H₁₀O₃ from BuPO₃H₂, held by O–Mo bonds, in place of some of the face's OH (BuPO₃H₂ + OH* → PC₄H₁₀O₃* + H₂O)", "doubts": ["Some of these results are doubtful; see the notes after them."], "molecules_in_the_cell": 5, "molecules_per_nm2": 3.4, "height_Å": 4.7, "bonds_to_the_face": {"O–Mo": {"for_each_molecule": 1.4, "mean_Å": 2.04}, "P–Mo": {"for_each_molecule": 0.2, "mean_Å": 2.72}}, "hydrogen_bonds": {"its O–H to the face's O": {"for_each_molecule": 0.8, "mean_Å": 1.68}}, "share_of_the_face_hidden_from_above": 0.94, "widest_opening_from_above_Å": 1.7, "widest_opening_with_one_missing_Å": 2.6, "energy_of_adding_the_first_eV": {"r²SCAN+rVV10": -0.98, "rev-vdW-DF2": -0.87, "optB88-vdW": -1.01, "HSE06-D3(BJ)": -1.05, "ωB97M-V": -0.83, "spread": "0.22 eV (22%)"}, "loss_by_heat": {"equation": "BuPO₃H₂* → BuPO₃H₂", "doubts": ["Its energy is taken to rise all the way to its products, with no transition state.", "Some of these results are doubtful; see the notes after them."], "reaction_energy_with_the_by_product_in_the_gas_eV": {"r²SCAN+rVV10": 2.48, "rev-vdW-DF2": 2.17, "optB88-vdW": 2.41, "HSE06-D3(BJ)": 2.1, "ωB97M-V": 2.35, "spread": "0.38 eV (15%)"}, "vibrations": "calculated", "notes_on_the_results": {"doubts": ["No sound path was joined for this desorption, so a barrier above its products isn't ruled out.", "D3's coefficients for Mo switch near these structures, by a step of about 0.18 eV for each such atom, so HSE06-D3(BJ)'s values are less sure.", "The layer is crowded, in that its weakest molecule gains 0.4 eV less than a lone one in r²SCAN+rVV10. Any one molecule's loss can relieve that, so a fast loss may only thin the layer."]}}, "loss_by_H₂": {"equation": "C₄H₁₀O₃P* + H₂ → BuPO₃H₂ + H*", "doubts": ["An estimate of a top's vibrations is raised by 0.15 eV at 500 K, which is the median excess of the calculated ones in like losses.", "Some of these results are doubtful; see the notes after them."], "vibrations": "calculated and estimated", "notes_on_the_results": {"doubts": ["A constrained structure stands in for its transition state, so its rate is rough.", "D3's coefficients for Mo switch near these structures, by a step of about 0.18 eV for each such atom, so HSE06-D3(BJ)'s values are less sure.", "The layer is crowded, in that its weakest molecule gains 0.4 eV less than a lone one in r²SCAN+rVV10. Any one molecule's loss can relieve that, so a fast loss may only thin the layer."]}}, "notes_on_the_results": {"doubts": ["A proton moved as the first molecule relaxed, so that its energy is that of PC₄H₁₁O₃, and not quite its equation's.", "Its first molecule's energy is -0.97 eV in r²SCAN+rVV10, where the separate calculation of its reactions on the clean face gave -0.24, at another site or in another pose or cell.", "D3's coefficients for Mo switch near these structures, by a step of about 0.18 eV for each such atom, so HSE06-D3(BJ)'s values are less sure."]}}, "SiO₂": {"form": "a layer of PC₄H₁₀O₃ from BuPO₃H₂, held by O–Si bonds, in place of some of the face's OH (BuPO₃H₂ + OH* → PC₄H₁₀O₃* + H₂O)", "molecules_in_the_cell": 5, "molecules_per_nm2": 3.4, "height_Å": 6.0, "bonds_to_the_face": {"O–Si": {"for_each_molecule": 1.0, "mean_Å": 1.62}}, "hydrogen_bonds": {"the face's O–H to its O": {"for_each_molecule": 0.2, "mean_Å": 1.59}, "its O–H to the face's O": {"for_each_molecule": 0.2, "mean_Å": 1.89}}, "share_of_the_face_hidden_from_above": 0.88, "widest_opening_from_above_Å": 2.2, "widest_opening_with_one_missing_Å": 2.9, "face's_protons_left_in_the_cell": {"O–H": 1}, "energy_of_adding_the_first_eV": {"r²SCAN+rVV10": -1.03, "rev-vdW-DF2": -1.0, "optB88-vdW": -1.17, "HSE06-D3(BJ)": -1.16, "ωB97M-V": -1.01, "spread": "0.17 eV (17%)"}, "loss_by_heat": {"equation": "C₄H₁₀O₃P* + H* → BuPO₃H₂", "doubts": ["Some of these results are doubtful; see the notes after them."], "note": "In r²SCAN+rVV10 its top is crossed far faster than this, and the rate is set by the escape of what leaves.", "reaction_energy_with_the_by_product_in_the_gas_eV": {"r²SCAN+rVV10": 3.76, "rev-vdW-DF2": 3.46, "optB88-vdW": 3.73, "HSE06-D3(BJ)": 3.72, "ωB97M-V": 3.72, "spread": "0.30 eV (8%)"}, "vibrations": "calculated", "notes_on_the_results": {"doubts": ["The layer is crowded, in that its weakest molecule gains 0.4 eV less than a lone one in r²SCAN+rVV10. Any one molecule's loss can relieve that, so a fast loss may only thin the layer.", "At the end of the path of C₄H₁₀O₃P* + H* → BuPO₃H₂, what should leave has given a proton away, and is still bonded to the face's Si. So that state isn't the equation's products, and no energy is given for those on the surface."]}}, "loss_by_H₂": {"equation": "C₄H₁₀O₃P* + H₂ → BuPO₃H₂ + H*", "doubts": ["Some of these results are doubtful; see the notes after them."], "vibrations": "calculated", "notes_on_the_results": {"doubts": ["The layer is crowded, in that its weakest molecule gains 0.4 eV less than a lone one in r²SCAN+rVV10. Any one molecule's loss can relieve that, so a fast loss may only thin the layer."]}}}}, "precursor_on_a_full_layer": {"oxidised Mo": {"note": "These take the layer as given, though r²SCAN+rVV10 doesn't show it to stay at 350 °C.", "cell": "1.46 nm², with 185 atoms in the slab and its layer, 1×1 k-points and a cutoff of 540 eV", "doubts": ["Some of these results are doubtful; see the notes after them."], "not_searched": ["The layer leaves no site for addition of the face's O–H to its tmm ligand and its Ru.", "The clean face's reaction Ru(tmm)(CO)₃ → C₇H₅O₃Ru* + H*, by C–H scission wasn't searched here."], "whole_molecule": {"held_by": "no bond or hydrogen bond, going by distances", "shortest_distances_Å": {"its H to an inhibitor's O": 2.29}, "height_of_its_Ru_above_the_undisturbed_layer's_highest_heavy_atom_Å": 0.7, "bader_charge_of_the_bound_molecule_e": -0.01, "binding_energy_eV": {"r²SCAN+rVV10": -0.54, "rev-vdW-DF2": -0.49, "optB88-vdW": -0.72, "HSE06-D3(BJ)": -0.52, "spread": "0.23 eV (43%)"}, "vibrations": "estimated", "desorption": {"log10_rate_constant_per_second": {"r²SCAN+rVV10": [12.4, "at once", "at once"], "rev-vdW-DF2": ["at once", "at once", "at once"], "optB88-vdW": [10.4, 11.8, 12.7], "HSE06-D3(BJ)": [12.7, "at once", "at once"]}}}, "fastest_reaction_by_r²SCAN+rVV10_at_250_C": {"equation": "[C₄H₁₀O₃P]* + Ru(tmm)(CO)₃ → [C₄H₁₀O₃P]Ru(tmm)(CO)₂* + CO, where the inhibitor's group is in square brackets", "doubts": ["Some of these results are doubtful; see the notes after them."], "sort": "an attack at a lone pair of the inhibitor's O", "lengths_at_its_top_Å": {"Ru–C, parting": 2.75, "Ru–O, forming": 2.72}, "reaction_energy_with_the_by_product_in_the_gas_eV": {"r²SCAN+rVV10": 1.27, "rev-vdW-DF2": 1.2, "optB88-vdW": 0.93, "HSE06-D3(BJ)": 1.11, "spread": "0.34 eV (27%)"}, "desorption_barrier_of_the_by_product_eV": {"r²SCAN+rVV10": 0.14, "rev-vdW-DF2": 0.11, "optB88-vdW": 0.2, "HSE06-D3(BJ)": 0.17, "spread": "0.09 eV (64%)"}, "vibrations": "estimated", "log10_prefactor_per_second_at_250_C": 12.8, "notes_on_the_results": {"doubts": ["Its saddle wasn't followed down to the reactants and the products."]}}, "notes_on_the_results": {"doubts": ["D3's coefficients for Mo switch near these structures, by a step of about 0.18 eV for each such atom, so HSE06-D3(BJ)'s values are less sure."]}}, "SiO₂": {"cell": "1.45 nm², with 181 atoms in the slab and its layer, 1×1 k-points and a cutoff of 540 eV", "whole_molecule": {"held_by": "no bond or hydrogen bond, going by distances", "shortest_distances_Å": {"its H to an inhibitor's O": 2.42}, "height_of_its_Ru_above_the_undisturbed_layer's_highest_heavy_atom_Å": -0.8, "bader_charge_of_the_bound_molecule_e": -0.01, "binding_energy_eV": {"r²SCAN+rVV10": -0.77, "rev-vdW-DF2": -0.65, "optB88-vdW": -0.97, "HSE06-D3(BJ)": -0.75, "ωB97M-V": -0.83, "spread": "0.32 eV (42%)"}, "vibrations": "estimated", "desorption": {"log10_prefactor_per_second_at_250_C": 17.6, "log10_rate_constant_per_second": {"r²SCAN+rVV10": [11.0, 12.3, "at once"], "rev-vdW-DF2": [12.4, "at once", "at once"], "optB88-vdW": [8.6, 10.3, 11.5], "HSE06-D3(BJ)": [11.2, 12.5, "at once"], "ωB97M-V": [10.3, 11.7, 12.6], "spread": [3.8, null, null]}}}, "fastest_reaction_by_r²SCAN+rVV10_at_250_C": {"equation": "[C₄H₁₀O₃P]* + Ru(tmm)(CO)₃ → [C₄H₁₀O₃P]Ru(tmm)(CO)₂* + CO, where the inhibitor's group is in square brackets", "doubts": ["Some of these results are doubtful; see the notes after them."], "sort": "an attack at a lone pair of the inhibitor's O", "lengths_at_its_top_Å": {"Ru–C, parting": 2.68, "Ru–O, forming": 2.78}, "reaction_energy_with_the_by_product_in_the_gas_eV": {"r²SCAN+rVV10": 0.86, "rev-vdW-DF2": 1.02, "optB88-vdW": 0.65, "HSE06-D3(BJ)": 0.88, "ωB97M-V": 0.49, "spread": "0.53 eV (62%)"}, "desorption_barrier_of_the_by_product_eV": {"r²SCAN+rVV10": 0.28, "rev-vdW-DF2": 0.23, "optB88-vdW": 0.37, "HSE06-D3(BJ)": 0.29, "ωB97M-V": 0.31, "spread": "0.14 eV (50%)"}, "vibrations": "estimated", "log10_prefactor_per_second_at_250_C": 12.7, "notes_on_the_results": {"doubts": ["Its saddle wasn't followed down to the reactants and the products."]}}}}, "precursor_on_a_layer_with_one_molecule_missing": {"oxidised Mo": {"note": "These take the layer as given, though r²SCAN+rVV10 doesn't show it to stay at 350 °C.", "cell": "1.46 nm², with 169 atoms in the slab and its layer, 1×1 k-points and a cutoff of 540 eV", "doubts": ["Some of these results are doubtful; see the notes after them."], "not_searched": ["The clean face's reaction Ru(tmm)(CO)₃ → C₇H₅O₃Ru* + H*, by C–H scission wasn't searched here."], "whole_molecule": {"held_by": "no bond or hydrogen bond, going by distances", "shortest_distances_Å": {"its C to an inhibitor's H": 2.63}, "height_of_its_Ru_above_the_undisturbed_layer's_highest_heavy_atom_Å": -0.2, "bader_charge_of_the_bound_molecule_e": 0.01, "binding_energy_eV": {"r²SCAN+rVV10": -0.61, "rev-vdW-DF2": -0.55, "optB88-vdW": -0.88, "HSE06-D3(BJ)": -0.6, "spread": "0.33 eV (54%)"}, "vibrations": "estimated", "desorption": {"log10_prefactor_per_second_at_250_C": 17.6, "log10_rate_constant_per_second": {"r²SCAN+rVV10": [11.6, 12.7, "at once"], "rev-vdW-DF2": [12.3, "at once", "at once"], "optB88-vdW": [8.4, 10.2, 11.4], "HSE06-D3(BJ)": [11.8, 12.9, "at once"], "spread": [3.9, null, null]}}}, "notes_on_the_results": {"doubts": ["The search met a form of the layer that lies 0.36 eV below the one that it was given, and its energies count from that.", "D3's coefficients for Mo switch near these structures, by a step of about 0.18 eV for each such atom, so HSE06-D3(BJ)'s values are less sure."]}}, "SiO₂": {"cell": "1.45 nm², with 165 atoms in the slab and its layer, 1×1 k-points and a cutoff of 540 eV", "not_searched": ["The products of loss of its CO to the gas didn't keep their bonds as DFT relaxed them."], "whole_molecule": {"held_by": "no bond or hydrogen bond, going by distances", "shortest_distances_Å": {"its O to an inhibitor's H": 2.55}, "height_of_its_Ru_above_the_undisturbed_layer's_highest_heavy_atom_Å": -2.1, "bader_charge_of_the_bound_molecule_e": 0.0, "binding_energy_eV": {"r²SCAN+rVV10": -0.7, "rev-vdW-DF2": -0.6, "optB88-vdW": -0.95, "HSE06-D3(BJ)": -0.71, "ωB97M-V": -0.81, "spread": "0.35 eV (50%)"}, "vibrations": "estimated", "desorption": {"log10_prefactor_per_second_at_250_C": 17.6, "log10_rate_constant_per_second": {"r²SCAN+rVV10": [10.5, 11.9, 12.8], "rev-vdW-DF2": [11.7, 12.9, "at once"], "optB88-vdW": [7.6, 9.5, 10.8], "HSE06-D3(BJ)": [10.4, 11.8, 12.7], "ωB97M-V": [9.2, 10.8, 11.9], "spread": [4.1, 3.4, null]}}}, "fastest_reaction_by_r²SCAN+rVV10_at_250_C": {"equation": "[C₄H₁₀O₃P]* + Ru(tmm)(CO)₃ → [C₄H₁₀O₃P]Ru(tmm)(CO)₂* + CO, where the inhibitor's group is in square brackets", "doubts": ["Some of these results are doubtful; see the notes after them."], "sort": "an attack at a lone pair of the inhibitor's O", "lengths_at_its_top_Å": {"Ru–C, parting": 2.69, "Ru–O, forming": 2.71}, "reaction_energy_with_the_by_product_in_the_gas_eV": {"r²SCAN+rVV10": 0.84, "rev-vdW-DF2": 0.89, "optB88-vdW": 0.55, "HSE06-D3(BJ)": 0.76, "ωB97M-V": 0.49, "spread": "0.40 eV (48%)"}, "desorption_barrier_of_the_by_product_eV": {"r²SCAN+rVV10": 0.23, "rev-vdW-DF2": 0.21, "optB88-vdW": 0.29, "HSE06-D3(BJ)": 0.24, "ωB97M-V": 0.25, "spread": "0.08 eV (35%)"}, "vibrations": "estimated", "log10_prefactor_per_second_at_250_C": 13.1, "notes_on_the_results": {"doubts": ["Its saddle wasn't followed down to the reactants and the products."]}}, "other_reactions": [{"equation": "O–H* + Ru(tmm)(CO)₃ → O–Ru(CO)₃(tmm·H)*", "notes_on_the_results": {"doubts": ["At 250 °C its product mostly falls back."]}}]}}, "comparison": {"about": "These are calculated steps on ideal slabs, and no forecast of whether or where a film grows, even where the methods agree. A rule that we built on such steps called 22 of 50 published cases of selective deposition rightly (44%), where always saying “no selectivity” gets 25. What follows comes from the same states as the rates above. The precursor's uptake is how often an empty site gains it for at least a second. Where the bound molecule stays that long, every collision is assumed to count, less any that a calculated saddle before that state turns back. Otherwise it's the collisions times the chance of its likeliest reaction that leaves its central atom there. It has a range where a product can fall back or carry that atom off, or where the whole molecule, if it ignored its neighbours, would fill most sites but leaves within a second, as the further step that uses that state up takes a second or no time. Where r²SCAN+rVV10 has a by-product leave within that second, its calculated exit is the further step, and gives no range. By our own criterion the inhibitor stays where a lone molecule takes the layer's form within 100 s at 100 Pa, and then can't return to the gas within a second. A form that loses an H to a metal, or an acidic one to a bare metallic nitride's N or a metal's adsorbed O (whose hop to the metal is assumed), stays instead unless it's over 0.2 eV uphill in free energy, with that H adsorbed or gone as H₂ at 0.1 Pa, and always where we lack the H's energy. The layer is then taken to be complete, unless heat removes one of its molecules, or takes one over the top of a scission on a metal (other than a β hydrogen's), within a second, which may only thin it, and the precursor then has no rate. Nor has it where a form that wouldn't last crosses such a top, or loses one of two fragments other than H, sooner than it returns to the gas. Otherwise, where no form stays the surface is taken to be clean, though a few molecules may still break there, and where only another form does, whose layer wasn't calculated, the precursor has no rate. A layer is full by our own cut-off on what a further molecule gains, and a missing molecule's site is as it was before the inhibitor came. Further bonds, cross-links and reactions of a molecule's leftover ligands are left out, and only a few sorts of loss were searched. A form that has given off a by-product is assumed not to return, though on a hydroxylated oxide it might, by taking a neighbouring OH's proton.", "the_inhibitor's_fate": {"oxidised Mo": {"r²SCAN+rVV10": ["stays", "stays", "thins or decomposes"], "rev-vdW-DF2": ["stays", "stays", "thins or decomposes"], "optB88-vdW": ["stays", "stays", "thins or decomposes"], "HSE06-D3(BJ)": ["stays", "thins or decomposes", "thins or decomposes"], "ωB97M-V": ["stays", "stays", "thins or decomposes"]}, "SiO₂": {"r²SCAN+rVV10": ["stays", "stays", "stays"], "rev-vdW-DF2": ["stays", "stays", "stays"], "optB88-vdW": ["stays", "stays", "stays"], "HSE06-D3(BJ)": ["stays", "stays", "stays"], "ωB97M-V": ["stays", "stays", "stays"]}}, "log10_of_the_precursor's_uptake_on_oxidised Mo_over_that_on_SiO₂": {"without the inhibitor": {"r²SCAN+rVV10": [2.4, 2.9, "0.5 to 4.7"], "rev-vdW-DF2": [1.7, "0.9 to 2.7", "-1.0 to 5.1"], "optB88-vdW": [-0.1, "0.0 to 1.7", "-1.5 to 3.8"], "HSE06-D3(BJ)": [2.7, "2.1 to 3.6", "0.1 to 5.5"], "spread": [2.8, 2.9, 2.0]}}, "at_250_C": {"the inhibitor": "By r²SCAN+rVV10, on oxidised Mo the inhibitor stays, and on SiO₂ it stays. On oxidised Mo heat removes a better-held molecule of the layer in very roughly 10^3 s (BuPO₃H₂* → BuPO₃H₂, +2.5 eV), which may only thin it, as it's crowded. What that leaves can differ from the calculated gap. By HSE06-D3(BJ), on oxidised Mo it thins or decomposes.", "without the inhibitor": "By r²SCAN+rVV10, on oxidised Mo the precursor is taken up by reacting (O–H* + Ru(tmm)(CO)₃ → O–Ru(CO)₃(tmm·H)*), at about 10^-1 s⁻¹. On oxidised Mo a reaction whose path wasn't found could be faster. On SiO₂ the precursor is taken up by reacting (O–H* + Ru(tmm)(CO)₃ → O–Ru(CO)₃(tmm·H)*), at about 10^-4 s⁻¹. Its calculated uptake is at least tenfold faster on oxidised Mo by r²SCAN+rVV10 and HSE06-D3(BJ), but left undecided between the two by rev-vdW-DF2 and optB88-vdW."}}, "run_times": {"about": "Measured hours of all the calculations that this pair draws on, most of which other records share. A card is a GPU.", "programs": ["dft", "dft", "PET-MAD-S 1.6.0", "dft-python", "simple-dftd3 1.7"], "r²SCAN+rVV10": {"core_hours": 2034.42}, "rev-vdW-DF2": {"core_hours": 50.66}, "optB88-vdW": {"core_hours": 53.83}, "HSE06-D3(BJ)": {"core_hours": 239.09, "card_hours": 0.34}, "ωB97M-V": {"core_hours": 408.33, "card_hours": 0.66}, "searches, and other runs": {"core_hours": 1141.72, "card_hours": 0.47}}}